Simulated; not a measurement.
{"formula": "KYP2O7", "space_group": "Cmcm", "property": "Seebeck coefficient against doping and temperature", "of": {"carriers": "holes"}, "method": {"name": "Boltzmann equation at a constant relaxation time, on HSE06's bands with spin–orbit coupling, as our own script fitted them to its levels and r²SCAN's", "program": "The DFT code and BoltzTraP2 26.3.1", "known_error": "In our only tests with gaps over 1 eV in r²SCAN, on three oxides and TiCoSb, whose gaps reach 2.2 eV, it fell short of all 14 measured coefficients, typically by a third. Our checks add no k-points between the lines that a note describes, so a value can occasionally be off by several times what they show, above all where many bands cross near an edge, as in a supercell."}, "notes": ["Each mass is that of one parabolic band with as many holes and the same conductivity or Seebeck coefficient.", "The values without an axis are for grains of all orientations side by side.", "While one sign of carrier conducts, the coefficient depends on how the relaxation time changes with energy, and not on its length. The second set of values has scattering in proportion to the density of states, which in doped crystals missed measurements by more, nearly always falling short, and sometimes had the wrong sign.", "Doping only moves the Fermi level in the static crystal's bands, which is crude at 10²¹ per cm³. Phonon drag and polarons are left out, and whether the crystal can be so doped or so heated isn't calculated.", "The remaining notes are on the crystal's structure and ground state.", "The gap in r²SCAN is typically 20 to 30% too narrow, by our tests."], "caution": "Some of these results are doubtful; see the notes after them.", "values": {"net_doping_per_cm3": [1e+18, 1e+19, 1e+20, 1e+21], "seebeck_coefficient_microvolt_per_K": {"300 K": [679, 481, 290, 140], "600 K": [792, 594, 397, 209], "900 K": [832, 633, 435, 239]}, "seebeck_coefficient_with_scattering_by_density_of_states_microvolt_per_K": {"300 K": [594, 396, 204, 64], "600 K": [712, 514, 318, 143], "900 K": [774, 576, 379, 190]}, "seebeck_coefficient_by_axis_microvolt_per_K": {"a": {"300 K": [672, 474, 283, 132], "600 K": [784, 586, 389, 202], "900 K": [825, 627, 429, 233]}, "b": {"300 K": [690, 492, 302, 150], "600 K": [798, 600, 403, 212], "900 K": [833, 635, 436, 239]}, "c": {"300 K": [641, 444, 251, 121], "600 K": [null, null, null, null], "900 K": [null, null, null, null]}}, "conductivity_over_relaxation_time_1e18_per_ohm_m_s": {"300 K": [0.0081, 0.081, 0.79, 6.6], "600 K": [0.0062, 0.061, 0.61, 5.7], "900 K": [0.005, 0.05, 0.5, 4.7]}, "conductivity_over_relaxation_time_by_axis_1e18_per_ohm_m_s": {"a": {"300 K": [0.012, 0.12, 1.1, 9.1], "600 K": [0.0084, 0.084, 0.83, 7.6], "900 K": [0.0066, 0.066, 0.66, 6.2]}, "b": {"300 K": [0.011, 0.11, 1.1, 9.9], "600 K": [0.0092, 0.092, 0.91, 8.7], "900 K": [0.0076, 0.076, 0.76, 7.3]}, "c": {"300 K": [0.0013, 0.013, 0.12, 0.75], "600 K": [null, null, null, null], "900 K": [null, null, null, null]}}, "fermi_level_below_the_valence_band_top_eV": {"300 K": [-0.14, -0.08, -0.01, 0.07], "600 K": [-0.35, -0.23, -0.11, 0.03], "900 K": [-0.58, -0.4, -0.22, -0.03]}, "conductivity_mass_in_electron_masses": {"300 K": [3.5, 3.5, 3.6, 4.3], "600 K": [4.6, 4.6, 4.6, 5.0], "900 K": [5.6, 5.6, 5.7, 5.9]}, "seebeck_mass_in_electron_masses": {"300 K": [4.2, 4.2, 4.4, 5.6], "600 K": [5.0, 5.0, 5.1, 5.2], "900 K": [4.6, 4.6, 4.6, 4.4]}, "highest_power_factor_over_relaxation_time_1e10_W_per_m_K2_s": {"300 K": 13, "600 K": 25, "900 K": 27}, "doping_at_that_power_factor_per_cm3": {"300 K": 1e+21, "600 K": 1e+21, "900 K": 1e+21}, "seebeck_coefficient_at_that_power_factor_microvolt_per_K": {"300 K": 140, "600 K": 209, "900 K": 239}, "gap_of_these_bands_eV": 7.11}, "structure": {"cell": {"a": 5.744, "b": 9.21, "c": 12.212}, "sites": [["K", "4c", 0, 0.3027, 0.25], ["Y", "4a", 0, 0, 0], ["P", "8f", 0, 0.3574, 0.6293], ["O", "4c", 0, 0.719, 0.25], ["O", "8f", 0, 0.2301, 0.552], ["O", "16h", 0.2197, 0.4486, 0.6242]], "relaxed_in": "r²SCAN", "starting_structure": "a calculated one from the Materials Project"}, "ground_state": {"method": "r²SCAN", "program": "dft", "energy_above_hull_meV_per_atom": 14, "magnetic_order": "none"}, "notes_on_the_results": {"notes": ["The bands are r²SCAN's, corrected by a fit to HSE06's own levels at 37 k-points. Near the edges the fit misses a point that is left out of it by about 1 meV, on average.", "The bands have a gap of 7.11 eV, against a gap of 6.03 eV in r²SCAN with spin–orbit coupling.", "The sums count the calculated bands' states within 1.2 eV of the band edges, with BoltzTraP2's limit on the Fermi function's argument (fd._FD_XMAX) set to 60. For the second set, our script finds the mean squared velocity at each energy in bins of 0.005 meV, on up to eight randomly shifted k-meshes.", "BoltzTraP2 interpolated the bands from 189 k-points that symmetry leaves distinct, and misses further points near the edges by about 1 meV. The crystal's lattice planes lie up to 12.2 Å apart, so each k-point near a band edge was put on a line of 12 across the zone, at right angles to those planes. As a check, the sums were repeated with lines of half as many, and with a Fourier series that is smoother from one line to the next, each time with other random shifts. That changes the given tables of Seebeck coefficients and conductivities by 4% or less, with a coefficient's size taken as at least 86 μV/K and at most 500. Any that it changes by over 5%, or doesn't give, is null, as is an axis's coefficient wherever its conductivity is. So is any mass or power factor that rests on one, or itself changes by over 10%, or whose best doping isn't settled.", "The highest power factor is sought among the dopings of 10¹⁷ to 10²¹ per cm³ that give the coefficient the carriers' own sign, and leave the Fermi level within 0.5 eV of the gap. At 300, 600 and 900 K it is still rising at one of those limits."]}, "run_times": {"this_property": ["r²SCAN+SOC single point with band energies, 4 runs (22 atoms, 32 k-points): from 13 s (bands at 7 k-points) to 48 s (bands at 32 k-points) on 16 vCPUs (Intel Xeon), summing to 2.1 min.", "Gaussian-process model of a hybrid's correction to the bands, 3 runs: 1 to 2 s each on 4 vCPUs (AMD EPYC), summing to 5 s.", "HSE06+SOC single point with band energies, 3 runs (22 atoms, 16 k-points, light settings): from 76 s (bands at 9 k-points) to 2.7 min (bands at 12 k-points) on 32 vCPUs (Intel Xeon), summing to 6.3 min.", "r²SCAN+SOC single point with band energies, 2 runs (22 atoms, 32 k-points): 45 s (bands at 63 k-points) and 72 s (bands at 64 k-points) on 16 vCPUs (Intel Xeon).", "BoltzTraP2, band interpolation and Boltzmann transport, 3 runs (22 atoms, 16 bands): from 20 s (117 irreducible k-points) to 24 s (189 irreducible k-points) on 4 vCPUs (AMD EPYC), summing to 67 s.", "Together these used 4.5 vCPU-hours."]}}